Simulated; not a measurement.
{"formula": "CoB", "space_group": "I4_1/amd", "property": "relaxed structure and formation energy", "method": {"name": "r²SCAN", "program": "dft", "known_error": "On magnetic metals in our tests, it missed measured formation enthalpies by 0.08 eV per atom and volumes by 2% on average. Its competing phases and elements may have used one too. Put on one zero, their energies agreed within 0.13 meV per atom in nine of ten, but about one magnetic run in fifty ended in another state."}, "notes": ["A learned potential took the relaxation's first steps, and DFT finished it. No distortion of lower symmetry was looked for, except any that an order of spins or orbitals brings, so the crystal may be unstable against one.", "The hull is built from a list of measured and predicted phases of these elements, in the same method. Most of those were relaxed by a learned potential and then loosely by DFT, which in a few left the potential's cell as it was.", "In our tests the cohesive energies of 22 transition metals missed by 0.4 eV per atom on average, and a compound carries its elements' errors in proportion.", "The states at the Fermi level are averaged over about 0.1 eV.", "r²SCAN puts the magnetic metals Cr, Fe and Co too low in energy beside many of their compounds, so one that has been made can seem unstable, most of all where that element is among its competing phases. In our tests, the formation energies of CoSb, Co₂P, Zr₂Co, HfCo₂, FeGe, FeSi and Cr₃Si lay about 0.1 to 0.2 eV per atom above measured ones, but those of Pt's alloys with Cr or Fe (CrPt₃, FePt, FePt₃ and Fe₃Pt) lay about as far below."], "caution": "Some of these results are doubtful; see the notes after them.", "values": {"formation_energy_eV_per_atom": -0.251, "energy_above_hull_meV_per_atom": 36, "cohesive_energy_eV_per_atom": 5.71, "band_gap_eV": 0.0, "states_at_fermi_level_per_eV_per_atom": 0.38, "unenhanced_sommerfeld_coefficient_mJ_per_K2_per_mol_of_atoms": 0.89, "density_g_per_cm3": 7.55, "volume_Å3_per_atom": 7.67, "magnetic_order": "ferromagnetic", "kind_of_order_is_decided_in_this_method": false, "net_moment_μB_per_formula_unit": 0.31, "dimensions_of_bonding": 3, "is_polar": false, "nearest_neighbours_Å": {"B–B": 1.8, "Co–B": 2.05}, "neighbours": {"Co": "7 B (1 at 2.05, 2 at 2.11 and 4 at 2.13 Å) and 6 Co (2 at 2.47 and 4 at 2.60 Å)", "B": "2 B at 1.80 Å (109° apart) and 7 Co (1 at 2.05, 2 at 2.11 and 4 at 2.13 Å)"}, "lowest_mixture_of_other_formulas": [{"formula": "Co4B3", "space_group": "Pnma", "share_of_atoms": 0.786, "formation_energy_eV_per_atom": -0.173, "structure_is_by_analogy": true}, {"formula": "Co5B16", "space_group": "Pmma", "share_of_atoms": 0.214, "formation_energy_eV_per_atom": -0.106, "structure_is_from": "the Materials Project"}], "energy_above_that_mixture_meV_per_atom": -92}, "measured": ["Measured on CoB (Pnma): Sommerfeld coefficient 0.33 mJ/(K²·mol of atoms).", "Measured on CoB (Pnma): band gap 0 eV (a metal, no gap).", "Measured on CoB (orthorhombic, Pnma): density 7.32 g/cm³.", "Measured on CoB (Pnma): density 7.25 g/cm³ (291 K).", "Measured on CoB (Pnma): density 7.25 g/cm³ (single crystal, 291 K, specific gravity).", "Measured on CoB (Pnma): volume 7.86 Å³/atom (diffraction)."], "structure": {"origin_choice": 2, "cell": {"a": 2.933, "c": 14.265}, "sites": [["Co", "8e", 0, 0.25, 0.0698], ["B", "8e", 0, 0.25, 0.2135]], "relaxed_in": "r²SCAN", "before_relaxation": {"source": "a guess, made by putting other elements into another crystal's structure, and relaxing or resizing it with learned potentials", "space_group": "I4_1/amd", "origin_choice": 2, "cell": {"a": 2.934, "c": 14.251}, "sites": [["Co", "8e", 0, 0.25, 0.0697], ["B", "8e", 0, 0.25, 0.2134]]}}, "notes_on_the_results": {"notes": ["The formation energy is relative to ferromagnetic fcc Co (lower in r²SCAN than its usual form) and α-rhombohedral B.", "The crystal lies 36 meV per atom above another structure of this formula, a measured one (COD 9008945) in space group Pnma. That structure has a formation energy of −0.287 eV per atom and 7.6 Å³ per atom, and is listed with 8 atoms in its primitive cell. On its own mesh of k-points, that structure's gap is zero in r²SCAN.", "The relaxed crystal is itself among the listed phases, one built by analogy with a form of FeB.", "The magnetic order is undecided, since the lowest states are too close to rank with confidence. DFT often gives a metal weak moments that the real one lacks, so this one's may not be real."]}, "run_times": {"relaxation_and_ground_state": ["The learned potential PET-OMat, first guess at the structure, which DFT may not use (8 atoms): 6 s on 4 vCPUs (AMD EPYC).", "r²SCAN single point, 5 runs (8 atoms): from 7 s (144 k-points, spin-polarised) to 16 s (1,600 k-points, spin-polarised) on 4 vCPUs (AMD EPYC), summing to 50 s.", "r²SCAN single point, 4 runs (16 atoms, spin-polarised): from 12 s (400 k-points, light settings) to 25 s (800 k-points) on 16 vCPUs (AMD EPYC), summing to 66 s.", "r²SCAN relaxation, 2 runs (spin-polarised): 8 s (8 atoms, 675 k-points, 7 steps) and 18 s (16 atoms, 360 k-points, 5 steps) on 16 vCPUs (AMD EPYC).", "r²SCAN single point, 3 runs (8 atoms, 800 k-points, spin-polarised, light settings): 53 to 74 s each on 4 vCPUs (AMD EPYC), summing to 3.0 min.", "r²SCAN single point with band energies (8 atoms, 1,600 k-points, bands at 312 k-points, spin-polarised): 12 s on 16 vCPUs (AMD EPYC).", "Together these used 44 vCPU-minutes."]}}